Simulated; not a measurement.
{"formula": "SrMgSnSe4", "space_group": "Fdd2", "property": "relaxed structure and ground state", "method": {"name": "rev-vdW-DF2", "program": "VASP 6.6.1", "in_general": "The crystal is relaxed with density functional theory in VASP, a plane-wave PAW code, using rev-vdW-DF2, a nonlocal van der Waals functional, with spin. DFT starts from a learned potential's guess (PET-MAD or PET-OMat) where that lies near the starting structure, and from the starting structure too where the guess goes far. A few collinear magnetic orders are tried wherever a moment survives, and the relaxation keeps the starting symmetry unless such an order lowers it. All this is at 0 K, for perfectly ordered crystals, without zero-point energy, spin–orbit coupling or a Hubbard U. VASP gives the energies, forces and stresses, and our own optimiser moves the atoms and the cell, with the stress corrected for the finite cutoff."}, "structure": {"cell": {"a": 21.81, "b": 21.974, "c": 13.462}, "sites": [["Sr", "8a", 0, 0, 0], ["Sr", "8a", 0, 0, 0.4958], ["Sr", "16b", 0.0019, 0.2473, 0.9976], ["Mg", "16b", 0.0728, 0.3744, 0.2828], ["Mg", "16b", 0.1126, 0.3764, 0.7496], ["Sn", "16b", 0.0694, 0.1252, 0.2068], ["Sn", "16b", 0.1149, 0.1247, 0.747], ["Se", "16b", 0.0321, 0.1232, 0.8798], ["Se", "16b", 0.0332, 0.3757, 0.6111], ["Se", "16b", 0.0354, 0.3743, 0.1019], ["Se", "16b", 0.0374, 0.1269, 0.3889], ["Se", "16b", 0.1233, 0.2158, 0.6276], ["Se", "16b", 0.1239, 0.0356, 0.6237], ["Se", "16b", 0.1242, 0.0337, 0.1279], ["Se", "16b", 0.1244, 0.2155, 0.1247]], "relaxed_in": "rev-vdW-DF2", "starting_structure": "a measured one from the Crystallography Open Database", "before_relaxation": {"space_group": "Fdd2", "cell": {"a": 21.76, "b": 21.858, "c": 13.406}, "sites": [["Sr", "8a", 0, 0, 0], ["Sr", "8a", 0, 0, 0.4958], ["Sr", "16b", 0.002, 0.2473, 0.9963], ["Mg", "16b", 0.0738, 0.3746, 0.2809], ["Mg", "16b", 0.1118, 0.3765, 0.7493], ["Sn", "16b", 0.0693, 0.1251, 0.2063], ["Sn", "16b", 0.1148, 0.1246, 0.7467], ["Se", "16b", 0.0317, 0.1232, 0.875], ["Se", "16b", 0.0323, 0.3758, 0.614], ["Se", "16b", 0.0377, 0.3743, 0.1014], ["Se", "16b", 0.0395, 0.1267, 0.3861], ["Se", "16b", 0.1225, 0.2146, 0.6289], ["Se", "16b", 0.1234, 0.037, 0.6249], ["Se", "16b", 0.1241, 0.0352, 0.1288], ["Se", "16b", 0.1236, 0.2144, 0.1262]]}}, "values": {"volume_Å3_per_atom": 28.8, "density_g_per_cm3": 4.5, "formation_energy_eV_per_atom": -1.119, "band_gap_eV": 1.71, "least_direct_gap_eV": 1.71, "magnetic_order": "none"}, "measured": ["Measured at an unlisted temperature: a = 21.760 Å, b = 21.858 Å and c = 13.406 Å (Assoud et al., Chemistry of Materials, 2004; COD 4000405). The relaxed volume is 1.2% larger. In the measured cell, the relaxed fractional coordinates put every atom within 0.07 Å of its measured place."], "notes_on_the_results": {"notes": ["Relaxed SrMgSnSe₄: space group Fdd2, 56 atoms in the primitive cell, 28.80 Å³ per atom, 4.50 g/cm³", "Neighbours: Sr1, Sr2 and Sr3 have 8 Se at 3.20 to 3.34 Å. Mg1 and Mg2 have 4 Se at 2.54 to 2.64 Å [MgSe₄, with angles of 98 to 127°]. Sn1 and Sn2 have 4 Se at 2.54 to 2.59 Å [SnSe₄, with angles of 101 to 122°]. Se1, Se2, Se3, Se4, Se5, Se6, Se7 and Se8 have 1 Sn at 2.54 to 2.59 Å, 1 Mg at 2.54 to 2.64 Å and 2 Sr at 3.20 to 3.34 Å. The shortest Mg–Sn distance is 3.32 Å.", "Formation energy: −1.119 eV per atom, from fcc Sr (space group Fm-3m), hcp Mg (space group P6_3/mmc), grey Sn (space group Fd-3m) and trigonal Se (space group P3_121).", "Magnetism: no moments survive from a start with parallel spins.", "Band gap (rev-vdW-DF2): 1.71 eV, direct, at Γ."]}, "run_times": {"this_calculation": ["The learned potential PET-MAD, first guess at the structure, which DFT may not use (56 atoms): 12 s on 4 vCPUs (Intel Xeon).", "VASP, rev-vdW-DF2 single point, 2 runs (56 atoms): 23 min (16 k-points) and 43 min (4 k-points, spin-polarised, light settings) on 32 vCPUs (AMD EPYC).", "The learned potential PET-OMat, finite-difference Hessian to precondition DFT's relaxation (56 atoms): 17 s on 4 vCPUs (AMD EPYC).", "VASP, rev-vdW-DF2 relaxation (56 atoms, 4 k-points, 4 steps): 30 min on 32 vCPUs (AMD EPYC).", "VASP, rev-vdW-DF2 single point with band energies (56 atoms, 2×2×2 k-mesh, bands at 16 k-points): 52 min on 32 vCPUs (AMD EPYC).", "Together these used 79 vCPU-hours."]}}